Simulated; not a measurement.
{"formula": "InGa3N4", "space_group": "P3m1", "property": "spontaneous polarisation and its reversal", "method": {"name": "r²SCAN, by the Berry phase along a path from a relaxed non-polar structure, at 0 K", "program": "The DFT code, with our own scripts for that structure, the path, the branch and the barrier", "known_error": "In our tests on 22 ferroelectric phases, the polarisation at 0 K was typically 28% from the one measured at finite temperature and usually too high, by half or more in all five with barriers under 5 meV per atom. At worst it was 6.6 times the measured one in SrBi₂Ta₂O₉ and 3.5 times in Sn₂P₂S₆, or 1.9 and 2.3 times other published values, which we took up only after seeing those misses. No measurement tests the barrier or the field."}, "notes": ["The polarisation is the change from the reference, a non-polar structure halfway to the reversed crystal, on the one branch that the Berry phase follows over 6 points of a path from there to the crystal, which are interpolated and not relaxed. It is the charge that this route carries, and one that moves other atoms, or turns whole molecules, can give another size or the opposite sign.", "The reference was relaxed with its symmetry held, and is given with its own axes, origin and order of sites.", "The shifts of the crystal's sites run from the reference to the crystal, and are measured from the mean of the N atoms.", "The reference is the top of the path. Another route could be easier.", "The ideal field comes from the path's steepest slope of the energy against the polarisation, with the whole crystal turning over at once. Real crystals switch at far lower fields, by moving the walls between domains, if they don't break down first."], "caution": "Some of these results are doubtful; see the notes after them.", "structure": {"cell": {"a": 3.267, "c": 10.718}, "sites": [["In", "1a", 0, 0, 0], ["Ga", "1a", 0, 0, 0.4997], ["Ga", "1b", "1/3", "2/3", 0.2605], ["Ga", "1b", "1/3", "2/3", 0.7387], ["N", "1a", 0, 0, 0.2031], ["N", "1a", 0, 0, 0.6814], ["N", "1b", "1/3", "2/3", 0.4422], ["N", "1b", "1/3", "2/3", 0.9181]], "relaxed_in": "r²SCAN", "starting_structure": "a calculated one from the Alexandria database"}, "values": {"spontaneous_polarisation_μC_per_cm2": 130, "switching_barrier_upper_bound_meV_per_atom": 258, "polar_well_depth_upper_bound_meV_per_atom": 258, "ideal_switching_field_upper_bound_MV_per_cm": 47.0, "its_components_along_the_axes_μC_per_cm2": {"c": 130}, "quanta_between_branches_μC_per_cm2": {"c": 173}, "shifts_along_the_polarisation_Å": {"In": 0.68, "Ga1": 0.68, "Ga2": 0.62, "Ga3": 0.74, "N1": -0.01, "N2": 0.14, "N3": 0.06, "N4": -0.19}, "reference_band_gap_eV": 1.31, "reference_energy_above_the_crystal_meV_per_atom": 258, "reference_structure": {"space_group": "P-6m2", "cell": {"a": 3.461, "c": 9.379}, "sites": [["In", "1a", 0, 0, 0], ["Ga", "1b", 0, 0, 0.5], ["Ga", "2h", "1/3", "2/3", 0.2668], ["N", "1c", "1/3", "2/3", 0], ["N", "1d", "1/3", "2/3", 0.5], ["N", "2g", 0, 0, 0.2675]]}}, "ground_state": {"method": "r²SCAN", "program": "dft", "energy_above_hull_meV_per_atom": 64, "magnetic_order": "none"}, "notes_on_the_results": {"notes": ["The path has a gap at every point that was calculated.", "The search went on to far references, which take a large shear, or a shift of over 1.2 Å for some atom or 0.56 Å as a root mean square. Their paths' values are printed only for comparison, since a real crystal may well not switch by so long a route.", "A far one, in space group P-1, lies 325 meV per atom above the crystal. Its unrelaxed path's barrier is 545 meV per atom, and it carries 130 μC/cm².", "A far one, in space group P4/mmm, lies 410 meV per atom above the crystal. It gives no polarisation, since it has no gap, or one under 0.15 eV, in r²SCAN (whose gaps are usually too narrow).", "The remaining notes are on the crystal's structure and ground state.", "At its size, the gap in r²SCAN is typically 20 to 40% too narrow, by our tests, and can be under half the real one."]}, "run_times": {"this_property": ["r²SCAN relaxation, 4 runs (8 atoms): from 7 s (147 k-points, 2 steps) to 21 s (98 k-points, 15 steps) on 4 vCPUs (AMD EPYC), summing to 53 s.", "r²SCAN relaxation, 2 runs (8 atoms): 9 s (432 k-points, 5 steps) and 10 s (240 k-points, 3 steps) on 16 vCPUs (AMD EPYC).", "r²SCAN single point, 3 runs (8 atoms): from 9 s (484 k-points) to 17 s (432 k-points) on 4 vCPUs (AMD EPYC), summing to 35 s.", "r²SCAN single point with band energies, 6 runs (8 atoms): from 4 s (256 k-points, bands at 7 k-points) to 10 s (280 k-points, bands at 23 k-points) on 4 vCPUs (AMD EPYC), summing to 45 s.", "r²SCAN single point with band energies, 2 runs (8 atoms): 10 s (256 k-points, bands at 768 k-points) and 14 s (280 k-points, bands at 763 k-points) on 16 vCPUs (AMD EPYC).", "r²SCAN single point with Berry-phase polarisation, 7 runs (8 atoms): from 22 s (784 k-points) to 32 s (980 k-points) on 4 vCPUs (AMD EPYC), summing to 3.4 min.", "r²SCAN single point with Berry-phase polarisation, 10 runs (8 atoms, 784 k-points): 24 to 39 s each on 16 vCPUs (AMD EPYC), summing to 5.6 min.", "The learned potential PET-OMat, screening of polarisation-switching paths (8 atoms, 2 paths): 12 s on 4 vCPUs (AMD EPYC).", "Together these used 2.1 vCPU-hours."]}}